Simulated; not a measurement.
{"formula": "Na2TlCeI6", "space_group": "R3", "property": "electric field gradients and quadrupole couplings", "method": {"name": "r²SCAN+U (U = 1 eV on Ce)", "program": "dft", "known_error": "In our tests on 74 crystals, none a known magnet or with a U, 83 quadrupole couplings lay typically 10% from the measured ones, but small ones can be far off, and in four salts with nearly degenerate d orbitals Fe's Mössbauer splittings were mostly 1.6 to 3 times too large."}, "notes": ["The gradients are for atoms at rest. Vzz is the tensor's principal value of largest size. A coupling is the size of eQVzz/h, for the isotope's tabulated quadrupole moment Q (Stone, IAEA, INDC(NDS)-0833, 2021). A site's number counts its element's sites in the structure's order.", "Spin–orbit coupling is left out, which can move the gradients at and beside Tl, Ce and I. In our tests it moved some heavy elements' by next to nothing, and Bi's in Bi₂Se₃ by over half.", "We haven't compared a gradient at Tl with measurement, so the known error doesn't cover it.", "The gradients are those of the magnetic state, whose order, uneven filling of the orbitals or slight distortion can give a site a gradient or an asymmetry that the structure's symmetry forbids. Where it makes a site's atoms differ, the largest is given. An NQR line leaves out the hyperfine field of that order, which would split it.", "The remaining notes are on the crystal's structure and ground state.", "In our tests on UO₂, CeO₂ and CeF₃, the gap in r²SCAN+U was about 1 to 3 eV too narrow (against the measured gaps in Chen and Kaltsoyannis, J. Phys. Chem. C 126, 11426, 2022; Lukens et al., Chemical Science, 2023; and Itoh et al., Journal of Luminescence, 2009).", "r²SCAN+U can choose the wrong magnetic order, or give one to a crystal that really has none."], "caution": "Some of these results are doubtful; see the notes after them.", "values": {"sites": {"Na1": {"Vzz_1e21_V_per_m2": 0.036, "asymmetry": 0.0, "isotope": "23Na", "quadrupole_coupling_size_MHz": 0.091, "highest_NQR_line_MHz": 0.046}, "Na2": {"Vzz_1e21_V_per_m2": -0.031, "asymmetry": 0.0, "isotope": "23Na", "quadrupole_coupling_size_MHz": 0.079, "highest_NQR_line_MHz": 0.039}, "Tl": {"Vzz_1e21_V_per_m2": 2.54, "asymmetry": 0.0}, "Ce": {"Vzz_1e21_V_per_m2": null}, "I1": {"Vzz_1e21_V_per_m2": 11.9, "asymmetry": 0.87, "Vzz_axis": "towards a neighbouring Ce", "isotope": "127I", "quadrupole_coupling_size_MHz": 197, "highest_NQR_line_MHz": 53.4}, "I2": {"Vzz_1e21_V_per_m2": 9.97, "asymmetry": 0.89, "Vzz_axis": "at 19° to its shortest bond (to Ce)", "isotope": "127I", "quadrupole_coupling_size_MHz": 166, "highest_NQR_line_MHz": 44.6}}}, "structure": {"cell": {"a": 8.155, "c": 22.458}, "sites": [["Na", "3a", 0, 0, 0], ["Na", "3a", 0, 0, 0.4889], ["Tl", "3a", 0, 0, 0.1889], ["Ce", "3a", 0, 0, 0.6768], ["I", "9b", -0.002, 0.3396, 0.4167], ["I", "9b", 0.0148, 0.6275, 0.2543]], "relaxed_in": "r²SCAN+U (U = 1 eV on Ce)", "starting_structure": "a calculated one from the Alexandria database"}, "ground_state": {"method": "r²SCAN+U", "program": "dft", "energy_above_hull_meV_per_atom": 25, "magnetic_order": "ferromagnetic", "kind_of_order_is_decided_in_this_method": false}, "notes_on_the_results": {"notes": ["In 10²¹ V/m², Vzz comes out as −0.18 (asymmetry 0.00) at Ce. That isn't given as a value, since the f shell may be partly filled, and this calculation can't be relied on for which of its orbitals are filled.", "By Löwdin's projections, I1's p orbital along the axis of Vzz holds 1.74 electrons, and the two across it 1.87 each on average; I2's p orbital along the axis of Vzz holds 1.72 electrons, and the two across it 1.86 each on average. These counts move charge from anions to cations, so they compare only between sites with like neighbours, and to about 0.03 electron. In our tests an imbalance of under 0.2 electron followed the gradient poorly.", "Where the asymmetry is near 1, Vzz's sign and axis say little.", "The remaining notes are on the crystal's structure and ground state.", "The magnetic order is undecided, since the lowest states are too close to rank with confidence. The spins lie 8.2 Å or more apart and hardly couple, so they would be paramagnetic at all but the lowest temperatures.", "The electrons with a U may settle in several states, and this is the lowest that a search found in this cell."]}, "run_times": {"this_property": ["r²SCAN+U single point with electric field gradients (10 atoms, 98 k-points, spin-polarised): 48 s on 16 vCPUs (Intel Xeon).", "r²SCAN+U single point (10 atoms, 98 k-points, spin-polarised): 61 s on 16 vCPUs (Intel Xeon).", "Together these used 29 vCPU-minutes."]}}